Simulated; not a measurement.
{"formula": "Fe3IrSi4", "space_group": "R3", "property": "Bader charges", "method": {"name": "r²SCAN, with Bader's analysis of the density", "program": "our DFT code", "known_error": "In our tests on over 100 crystals, our DFT code's and VASP's mean charges of an element differed by 0.01 e in the median, and by about 0.3 e at most, in perchlorates, where our DFT code's match a calculation with all the electrons."}, "notes": ["Sites are numbered by element in the order of the structure's list, and are given only where an element's atoms differ by 0.05 e or more.", "A range is over the atoms of one site, which the magnetic order or its distortion makes unlike.", "A Bader charge is not an oxidation state: in a salt it's usually smaller, and in an alloy it also counts how the atoms share the space.", "Our own script averages the atoms' charges, and gives any maximum of the density on a bond between two like atoms of a non-metal or metalloid to those atoms.", "Electrons between the atoms, as in an electride, count as an atom's unless the density has a maximum there.", "The values leave out spin–orbit coupling.", "The remaining notes are on the crystal's structure and ground state.", "r²SCAN puts the magnetic metals Cr, Fe and Co too low in energy beside many of their compounds, so one that has been made can seem unstable, most of all where that element is among its competing phases.", "r²SCAN can give a metal moments that are too large, or that the real one lacks, and can choose the wrong order."], "caution": "The crystal's structure or ground state is in some doubt; see the notes after the results.", "values": {"mean_charges_e": {"Fe": -0.08, "Ir": -1.92, "Si": 0.54}, "charges_of_unlike_sites_e": {"Fe": {"from": -0.15, "to": -0.03}, "Si1": 0.47, "Si2": {"from": 0.54, "to": 0.6}}, "mean_basin_volumes_Å3": {"Fe": 10.7, "Ir": 19.1, "Si": 10.6}}, "structure": {"cell": {"a": 6.402, "c": 7.904}, "sites": [["Fe", "9b", 0.0174, 0.254, 0], ["Ir", "3a", 0, 0, 0.5156], ["Si", "3a", 0, 0, 0.2143], ["Si", "9b", 0.1056, 0.7024, 0.4375]], "relaxed_in": "r²SCAN", "starting_structure": "a calculated one from the Materials Project"}, "ground_state": {"method": "r²SCAN", "program": "our DFT code", "energy_above_hull_meV_per_atom": 35, "magnetic_order": "antiferromagnetic", "kind_of_order_is_decided_in_this_method": false}, "notes_on_the_results": {"notes": ["The remaining notes are on the crystal's structure and ground state.", "The magnetic order is undecided, since the lowest states are too close to rank with confidence.", "In its magnetic order, a distortion strains the crystal by up to 1.1% and shifts atoms by up to 0.04 Å, which is averaged out in the structure that is given."]}, "run_times": {"this_property": ["Our DFT code, r²SCAN single point with Bader charges (16 atoms, 448 k-points, spin-polarised): 2.1 min on 16 vCPUs (AMD EPYC)."]}}